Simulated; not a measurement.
{"formula": "LaPtAlO6", "space_group": "P312", "property": "magnetic ground state among collinear orders", "method": {"name": "r²SCAN", "program": "dft", "known_error": "On insulators without a U in our tests, it told rightly whether a magnet has a net moment or is an antiferromagnet in 124 of 135, missed measured ordered moments by 0.4 μB on average, and gave an order to 9 of 22 that really have none. Its competing phases and elements may have used any of our builds. Put on one zero, their energies agreed within 0.13 meV per atom in nine of ten, but about one magnetic run in fifty ended in another state."}, "notes": ["The moments are spins alone, and a site's is that within a sphere whose radius is about 0.4 of its atom's shortest bond.", "The values with spin–orbit coupling rest on a further run, with no atom moved and the spins started along c. All the others leave it out.", "The magnetic orders were compared without spin–orbit coupling, which is strong on Pt, and can change which is lowest."], "caution": "Some of these results are doubtful; see the notes after them.", "values": {"magnetic_order": "antiferromagnetic", "kind_of_order_is_decided_in_this_method": true, "net_moment_μB_per_formula_unit": 0.0, "site_moments_μB": {"Pt": [0.52, -0.52], "O": [0.18, -0.18]}, "with_spin_orbit": {"sizes_of_spin_moments_μB": {"Pt": 0.47, "O": 0.16}}, "without_it_on_the_same_k_points": {"sizes_of_spin_moments_μB": {"Pt": 0.52, "O": 0.18}}, "list_of_orders": [{"order": "the ground state's order (spins opposed in none of the Pt–Pt pairs at 5.07 Å and all at 5.25 Å)", "energy_meV_per_magnetic_atom": -8.5}, {"order": "spins opposed in none of the Pt–Pt pairs at 5.07 Å and half at 5.25 Å", "energy_meV_per_magnetic_atom": -4.9}, {"order": "parallel spins", "energy_meV_per_magnetic_atom": 0}, {"order": "spins opposed in 2/3 of the Pt–Pt pairs at 5.07 Å and half at 5.25 Å", "energy_meV_per_magnetic_atom": 74}]}, "structure": {"cell": {"a": 5.067, "c": 5.246}, "sites": [["La", "1a", 0, 0, 0], ["Pt", "1d", "1/3", "2/3", 0.5], ["Al", "1f", "2/3", "1/3", 0.5], ["O", "6l", 0.3714, 0.0076, 0.2996]], "relaxed_in": "r²SCAN", "starting_structure": "a calculated one from the Alexandria database"}, "ground_state": {"method": "r²SCAN", "program": "dft", "energy_above_hull_meV_per_atom": 130}, "notes_on_the_results": {"notes": ["By their coarse meshes of k-points, the list's energies can be several meV off.", "Spins are parallel out to 5.07 Å, and opposed in all of the Pt–Pt pairs at 5.25 Å and in all at 7.29 Å. The spins form alternating (001) layers, 5.2 Å apart.", "This is the lowest state found from seven collinear starts. The list's distances and energies, per Pt, are from rougher runs with fewer k-points, on the structure relaxed from parallel spins. With the full k-points, and relaxed only where that promised a gain, this state lies 8.9 meV per Pt below parallel spins. Relaxing this order promised next to no gain, so its structure is the one to which the parallel start relaxed. The list leaves out further states, from +77 up.", "Without a U, the gap in r²SCAN of a compound with moments on an open d shell can be several times too narrow.", "By the formula's charges, its Pt has four 5d electrons, and in an octahedron spin–orbit coupling usually leaves such an ion with no moment (J = 0). So the real crystal may well have no moments on Pt, and no order of them. In our tests K₂OsBr₆ and Ba₂YIrO₆ kept their moments even with the coupling, though both are really non-magnetic (Warzanowski et al., doi:10.1103/PhysRevB.108.125120, 2023; and Hammerath et al., arXiv:1707.06027, 2017)."]}}